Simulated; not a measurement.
{"formula": "AuSbCl6", "space_group": "P-1", "property": "spin–orbit splittings at the band edges", "method": {"name": "r²SCAN with spin–orbit coupling", "program": "dft", "known_error": "In our tests on 11 semiconductors with no atom heavier than tellurium, r²SCAN's split-off energies were typically 5% under the measured ones (in Carrier and Wei, arXiv:cond-mat/0403409), while its gaps are usually too narrow, and its spin splittings have had only one test against measurement (Sakano et al., arXiv:1205.3005)."}, "notes": ["The bands, and so the gap, were made self-consistent with spin–orbit coupling, with no atom moved.", "The crystal has an inversion, which with time reversal keeps every level twofold, so no band's spins are split.", "Coordinates of k are in the reciprocal axes of the conventional cell.", "The remaining notes are on the crystal's structure and ground state.", "In our tests on compounds of Rh, Ir, Pd, Pt or Au with oxygen or a halogen, the gap in r²SCAN+rVV10 was typically 30 to 50% narrower than HSE06's, which may itself be too wide."], "structure": {"cell": {"a": 6.38, "b": 6.746, "c": 6.187, "alpha": 69.42, "beta": 60.84, "gamma": 71.93}, "sites": [["Au", "1a", 0, 0, 0], ["Sb", "1e", 0.5, 0.5, 0], ["Cl", "2i", 0.1328, 0.7215, 0.2754], ["Cl", "2i", 0.2499, 0.2752, 0.0481], ["Cl", "2i", 0.4615, 0.7235, 0.6233]], "relaxed_in": "r²SCAN+rVV10", "starting_structure": "a calculated one from the Alexandria database"}, "values": {"r²SCAN_gap_without_the_coupling_eV": 1.2, "r²SCAN_gap_with_the_coupling_eV": 1.11, "valence_top_at": "zone-boundary point k = (0, 0, 0.5)", "conduction_bottom_at": "near k = (0.54, 0, 0.29)", "valence_spin_splitting_meV": 0, "valence_spin_splitting_coefficient_α_eV_Å": 0, "conduction_spin_splitting_meV": 0, "conduction_spin_splitting_coefficient_α_eV_Å": 0}, "ground_state": {"method": "r²SCAN+rVV10", "program": "dft", "energy_above_hull_meV_per_atom": 40, "magnetic_order": "none"}, "notes_on_the_results": {"notes": ["Without the coupling, neither edge is a threefold level that lies clear of the other bands, so no split-off energy is given."]}, "run_times": {"this_property": ["r²SCAN single point, 2 runs (8 atoms): 10 s (48 k-points) and 37 s (180 k-points) on 4 vCPUs (Intel Xeon).", "r²SCAN single point with band energies (8 atoms, 48 k-points, bands at 191 k-points): 10 s on 16 vCPUs (Intel Xeon).", "r²SCAN single point with band energies, 2 runs (8 atoms, 48 k-points): 11 s (bands at 15 k-points) and 18 s (bands at 83 k-points) on 4 vCPUs (Intel Xeon).", "r²SCAN+SOC single point with band energies (8 atoms, 48 k-points, with a search for the band edges over many further k-points): 12 s on 16 vCPUs (Intel Xeon).", "Together these used 11 vCPU-minutes."]}}